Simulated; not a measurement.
{"formula": "Ba2MnUO6", "space_group": "Fm-3m", "property": "electronic permittivity and Born charges", "method": {"name": "HSE06 perturbation theory, with the ions held, on the structure from r²SCAN+U (U = 1.7 eV on Mn and 1 eV on uranium), in its magnetic order", "program": "dft", "known_error": "In our tests of HSE06 on 15 magnetic insulators, beside four in which it gave no value or didn't finish, the electronic permittivity was typically 6% from the measured one, and no crystal's mean error was much over 10%, except in two compounds of Eu, whose values were 20 and 51% too high."}, "notes": ["The indices and the reflectance, at normal incidence, hold well below the gap and above the vibrations, and the polarisability is by Clausius and Mossotti's relation.", "Tensors have x along a and y in the plane of a and b, and a Born tensor is that of the atom at its site's listed position, with a row for each direction of the field.", "The values leave out spin–orbit coupling.", "The remaining notes are on the crystal's structure and ground state.", "In our tests on oxides of divalent Mn or Ni, the gap in r²SCAN with a U was mostly too narrow, by up to 1.8 eV.", "r²SCAN+U can choose the wrong magnetic order, or give one to a crystal that really has none."], "caution": "Some of these results are doubtful; see the notes after them.", "structure": {"cell": {"a": 8.484}, "sites": [["Ba", "8c", 0.25, 0.25, 0.25], ["Mn", "4a", 0, 0, 0], ["U", "4b", 0.5, 0.5, 0.5], ["O", "24e", 0.2542, 0, 0]], "relaxed_in": "r²SCAN+U (U = 1.7 eV on Mn and 1 eV on uranium)", "starting_structure": "a calculated one from the Materials Project"}, "values": {"electronic_permittivity": 4.43, "refractive_index": 2.1, "principal_refractive_indices": [2.104, 2.104, 2.104], "birefringence": 0.0, "reflectance_below_the_gap": 0.127, "electronic_polarisability_Å3_per_formula_unit": 19.4, "electronic_permittivity_tensor": [[4.43, 0, 0], [0, 4.43, 0], [0, 0, 4.43]], "born_charges_e": [{"site": "Ba", "mean": 2.75}, {"site": "Mn", "mean": 2.93}, {"site": "U", "mean": 5.53}, {"site": "O", "mean": -2.33, "tensor": [[-3.79, 0, 0], [0, -1.6, 0], [0, 0, -1.6]]}]}, "ground_state": {"method": "r²SCAN+U", "program": "dft", "energy_above_hull_meV_per_atom": 0, "magnetic_order": "ferromagnetic"}, "notes_on_the_results": {"notes": ["Where the gap without exact exchange is narrow or closed, as it is here, HSE06's electronic permittivity can be far off.", "The structure's stability wasn't tested in HSE06. In r²SCAN+U a vibration at Γ is imaginary, at 84i cm⁻¹."]}, "run_times": {"this_property": ["HSE06 single point (10 atoms, 4×4×4 k-mesh, spin-polarised): 36 s on 16 vCPUs (AMD EPYC).", "HSE06 DFPT permittivity and Born charges with their ground state (10 atoms, 4×4×4 k-mesh, 4×4×4 k-mesh for the field's response in a reduced basis, 8×8×8 k-mesh for the sum of the electric susceptibility, 2×2×2 k-mesh for the exact exchange in that response, spin-polarised): 7.4 min on 32 vCPUs (AMD EPYC).", "Together these used 4.1 vCPU-hours."]}}